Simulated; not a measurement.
{"material": "amorphous SiO₂/largely crystalline HfO₂ with an oxide layer of 75% Al and 25% Ga", "family": "dipole layers between amorphous silica and largely crystalline hafnia", "design": {"dopant": "Ga", "codopant": "Al", "share": 75}, "added_cations_1e14_per_cm2": {"Al": 5.44, "Ga": 1.81}, "method": "Learned potentials made this structure. NEP89 quenched the two films, and PET-MAD relaxed them, and then, with every mass set to 25 u, melted the middle of the stack at 5000 K, held it at 3200 K for 4.5 ps, cooled it to 1400 K in 9 ps and then to 100 K, and relaxed it. r²SCAN at 500 eV (PAW, Γ point, dipole correction) then relaxed it for up to 12 steps, towards 0.12 eV/Å. Atoms tagged 0 stayed where the potentials put them, and those tagged 2 moved as one body. The undoped stacks' and crystalline oxides' values were calculated beforehand in the DFT code, with the same PAW files. A threshold shift is the vacuum step of a blank, which is the same stack with a layer of HfO₂, less this stack's.", "check_against_measurements": "This method missed its check: for six elements, differences between mean shifts were 0.32 V off, where 0.25 was allowed and predicting no change gives 0.44. That supports a large change's direction, and not its size. The other quantities are unchecked. Measured with Al alone, in other stacks: +40 mV for each 10¹⁴/cm² (Suarez-Segovia et al., IEEE Electron Device Letters), and +0.12 V for 0.56 nm of its oxide (Zheng et al., IEEE Transactions on Electron Devices, 2022). No measured shift was compared for Ga.", "limits": "There is no silicon channel, gate metal or fixed charge, and the layer was put at the interface by hand. The potentials have no explicit long-range electrostatics. PET-MAD's energies favour large dipoles more than r²SCAN's do, so it probably exaggerates differences between layers. The slab's free faces can set its gap. The melt's height is fixed by an assumed volume for each oxide, which the added thickness mostly repeats.", "note": "This is one small glass. Its step scatters from glass to glass by 0.6 to 1.2 V, depending on the layer, so only the mean of many is a prediction. A state's shares are as the DFT code divides it among the atoms, and another division would give other shares.", "zero_of_the_shifts": "The blank only adds HfO₂ to HfO₂, which should shift nothing, yet its vacuum step lies 0.26 ± 0.05 V from that of the stack with no layer, for an unknown cause. So the zero of these shifts is unsure by about that much, and those from the blank were mostly more negative than the measured ones.", "threshold_shift_of_all_cells_V": {"mean": 0.193, "standard_error": 0.076, "cells": 128, "mean_from_the_stack_with_no_layer": 0.458}, "r2SCAN": {"vacuum_step_hafnia_less_silica_eV": -2.184, "slab_gap_eV": 3.837, "highest_filled_state_shares": {"Si": 0.01, "O": 0.95, "Hf": 0.01, "Al": 0.02, "Ga": 0.02}, "lowest_empty_state_shares": {"Si": 0.0, "O": 0.42, "Hf": 0.58, "Al": 0.0, "Ga": 0.0}, "threshold_shift_V": 0.766, "largest_force_left_eV_per_angstrom": 0.116, "dopants": {"Al": {"effective_coordination_number": 3.85, "oxygen_bond_angstrom": 1.762, "share_of_its_oxygens_on_Si": 0.4, "share_of_its_oxygens_on_Hf": 0.6}, "Ga": {"effective_coordination_number": 3.9, "oxygen_bond_angstrom": 1.866, "share_of_its_oxygens_on_Si": 0.56, "share_of_its_oxygens_on_Hf": 0.33}}, "Si_O_Si_bridges": 41, "oxygens_on_one_Si": 14, "O_O_bonds": 0}, "structure_from_the_learned_potentials": {"cell_angstrom": [10.5, 10.5, 29.0], "elements": "Si O O Si Si Si Si O O Si Si O Si O O O O O O Si O O Si O O O O Si O Si O Si O O O O O O Si O O O Si O Si O Si Si O Si O Si Si O O Si O O O O O O O Si O Si O O O O O O O O O Hf Hf Hf O O O Hf O Hf O Hf O Hf Hf Hf O O O Hf O O Hf Hf O O Hf Hf O O O Hf O O Hf O O Hf O O O O O Hf Hf O O Hf O O Hf O O Hf Hf O O O O O O O O O O O Hf O O O O Al O O Al O O O Al O Al O Ga O O O Al Ga Al O", "tags": "00011000001101010111011001100101111101110100111110001101111001001010101012121222221222212211211211212121112211121121212211221222211121121121112211111111111111111111", "positions_angstrom": [[0.76, 0.581, 6.137], [4.452, 4.374, 8.303], [8.65, 3.185, 7.026], [10.396, 3.274, 13.358], [8.986, 4.314, 10.809], [4.683, 7.5, 6.836], [5.706, 1.906, 6.23], [0.191, 9.733, 6.844], [2.17, 0.05, 5.484], [8.631, 1.666, 6.437], [8.089, 7.248, 10.939], [3.258, 3.504, 10.931], [9.533, 9.768, 7.986], [8.798, 7.59, 15.016], [4.379, 6.017, 6.224], [10.158, 3.778, 11.81], [1.183, 1.844, 7.062], [0.767, 9.741, 11.847], [6.05, 8.108, 16.012], [9.015, 0.834, 12.812], [5.341, 3.475, 5.965], [5.648, 9.987, 9.544], [6.799, 2.809, 12.279], [3.704, 10.429, 7.74], [3.813, 7.754, 8.192], [4.94, 7.496, 10.466], [9.491, 8.028, 11.206], [9.352, 4.511, 7.63], [2.787, 3.875, 6.326], [10.37, 7.354, 15.098], [4.206, 8.718, 5.846], [6.513, 1.514, 19.099], [10.403, 9.984, 9.329], [6.28, 4.035, 13.212], [4.735, 10.378, 17.614], [7.697, 1.684, 13.108], [7.197, 1.58, 5.687], [4.79, 9.62, 11.992], [3.237, 4.305, 9.482], [5.557, 1.914, 11.824], [8.646, 0.603, 7.679], [3.097, 1.007, 12.327], [1.56, 3.396, 7.274], [2.054, 3.38, 8.819], [3.494, 7.385, 9.738], [0.731, 8.509, 15.937], [10.124, 8.709, 12.526], [2.844, 1.913, 10.972], [2.57, 8.472, 10.477], [7.62, 7.162, 7.985], [9.89, 1.242, 5.444], [4.726, 0.668, 8.77], [5.646, 8.913, 10.806], [10.248, 1.624, 13.49], [8.622, 8.436, 7.982], [0.22, 0.311, 10.656], [7.387, 6.878, 9.523], [3.8, 1.337, 9.832], [1.408, 3.43, 13.837], [9.582, 4.357, 9.226], [0.354, 4.46, 6.995], [9.113, 9.765, 13.265], [4.675, 0.869, 5.51], [4.265, 4.461, 6.679], [8.486, 5.755, 11.422], [3.661, 10.243, 6.114], [2.922, 5.857, 9.828], [8.454, 5.859, 7.401], [7.054, 8.412, 11.465], [5.608, 1.663, 7.846], [7.679, 3.357, 11.009], [6.298, 7.531, 7.098], [0.03, 5.824, 15.816], [6.582, 1.594, 23.554], [2.034, 10.359, 17.844], [5.144, 1.593, 22.028], [4.686, 1.358, 16.005], [10.4, 5.088, 22.024], [6.256, 10.342, 21.741], [9.027, 5.087, 23.492], [3.73, 6.848, 21.549], [10.394, 1.592, 22.025], [9.435, 3.889, 17.488], [5.142, 8.594, 22.034], [3.728, 10.346, 21.546], [7.729, 10.341, 23.126], [8.988, 3.333, 21.541], [3.757, 6.857, 19.437], [7.732, 6.84, 23.126], [7.733, 3.338, 23.124], [6.858, 2.936, 18.402], [2.507, 5.578, 18.564], [3.771, 8.598, 23.506], [0.651, 5.043, 17.875], [7.501, 5.396, 16.21], [8.982, 6.843, 21.542], [3.517, 10.281, 19.264], [8.801, 10.359, 19.507], [1.33, 8.593, 23.553], [10.006, 5.096, 19.844], [2.479, 6.843, 23.131], [8.631, 3.541, 19.439], [6.265, 3.341, 21.733], [10.101, 1.659, 19.781], [7.515, 5.26, 19.108], [3.241, 3.553, 19.439], [1.016, 3.34, 21.733], [6.588, 5.089, 23.554], [0.956, 1.565, 18.191], [2.731, 8.866, 13.739], [4.699, 5.044, 19.931], [2.481, 3.34, 23.127], [4.268, 3.323, 17.814], [5.344, 0.529, 14.451], [1.008, 6.842, 21.74], [4.919, 8.674, 19.783], [1.006, 10.344, 21.74], [8.728, 6.924, 19.394], [2.477, 10.344, 23.13], [9.023, 8.592, 23.496], [7.554, 8.666, 19.775], [6.228, 8.797, 18.139], [3.772, 1.593, 23.502], [3.738, 3.339, 21.545], [5.906, 4.543, 17.489], [6.257, 6.843, 21.742], [1.336, 5.09, 23.553], [10.393, 8.593, 22.026], [5.148, 5.09, 22.029], [10.41, 6.889, 18.16], [7.107, 0.233, 18.232], [10.134, 8.707, 19.873], [8.979, 10.343, 21.539], [1.294, 3.491, 18.952], [5.088, 1.395, 19.831], [6.583, 8.592, 23.556], [2.578, 1.556, 19.528], [1.23, 2.662, 16.548], [1.33, 1.596, 23.555], [7.71, 1.605, 20.172], [0.786, 8.756, 18.09], [3.769, 2.846, 14.902], [3.776, 5.091, 23.498], [9.022, 1.587, 23.499], [3.223, 8.128, 16.397], [4.832, 0.698, 12.804], [2.697, 0.627, 15.442], [7.931, 7.724, 17.651], [7.53, 7.167, 16.039], [2.394, 8.422, 19.356], [9.295, 0.837, 11.197], [5.152, 6.775, 17.949], [2.075, 2.344, 15.031], [1.317, 1.475, 10.572], [4.589, 7.129, 16.212], [10.04, 10.4, 17.9], [5.213, 3.987, 14.644], [9.267, 3.903, 14.32], [4.841, 5.447, 15.748], [0.272, 7.603, 13.517], [9.057, 4.622, 15.839], [2.778, 9.365, 12.063], [2.425, 9.307, 15.351], [6.051, 3.015, 16.033]]}, "structure_after_r2SCAN": {"cell_angstrom": [10.5, 10.5, 29.0], "elements": "Si O O Si Si Si Si O O Si Si O Si O O O O O O Si O O Si O O O O Si O Si O Si O O O O O O Si O O O Si O Si O Si Si O Si O Si Si O O Si O O O O O O O Si O Si O O O O O O O O O Hf Hf Hf O O O Hf O Hf O Hf O Hf Hf Hf O O O Hf O O Hf Hf O O Hf Hf O O O Hf O O Hf O O Hf O O O O O Hf Hf O O Hf O O Hf O O Hf Hf O O O O O O O O O O O Hf O O O O Al O O Al O O O Al O Al O Ga O O O Al Ga Al O", "tags": "00011000001101010111011001100101111101110100111110001101111001001010101012121222221222212211211211212121112211121121212211221222211121121121112211111111111111111111", "positions_angstrom": [[0.76, 0.581, 6.137], [4.452, 4.374, 8.303], [8.65, 3.185, 7.026], [10.388, 3.461, 13.334], [8.947, 4.391, 10.765], [4.683, 7.5, 6.836], [5.706, 1.906, 6.23], [0.191, 9.733, 6.844], [2.17, 0.05, 5.484], [8.631, 1.666, 6.437], [8.074, 7.314, 10.941], [3.293, 3.557, 10.904], [9.533, 9.768, 7.986], [8.93, 8.069, 15.026], [4.379, 6.017, 6.224], [10.076, 3.841, 11.781], [1.183, 1.844, 7.062], [0.75, 9.906, 11.795], [6.152, 8.628, 15.906], [9.0, 1.07, 12.762], [5.341, 3.475, 5.965], [5.645, 9.99, 9.538], [6.736, 2.974, 12.161], [3.704, 10.429, 7.74], [3.813, 7.754, 8.192], [4.894, 7.521, 10.496], [9.455, 8.142, 11.201], [9.352, 4.511, 7.63], [2.787, 3.875, 6.326], [10.491, 7.799, 15.075], [4.206, 8.718, 5.846], [6.627, 2.143, 18.98], [10.373, 10.052, 9.334], [6.188, 4.24, 13.016], [4.845, 10.955, 17.5], [7.701, 1.955, 13.042], [7.197, 1.58, 5.687], [4.783, 9.693, 11.973], [3.229, 4.339, 9.458], [5.572, 1.986, 11.7], [8.646, 0.603, 7.679], [3.094, 1.088, 12.277], [1.56, 3.396, 7.274], [2.054, 3.38, 8.819], [3.465, 7.41, 9.735], [0.85, 8.982, 15.872], [10.082, 8.916, 12.465], [2.84, 1.985, 10.923], [2.537, 8.497, 10.481], [7.62, 7.162, 7.985], [9.89, 1.242, 5.444], [4.726, 0.668, 8.77], [5.621, 8.934, 10.806], [10.199, 1.823, 13.537], [8.622, 8.436, 7.982], [0.197, 0.461, 10.602], [7.37, 6.93, 9.53], [3.776, 1.345, 9.804], [1.441, 3.621, 13.64], [9.582, 4.357, 9.226], [0.354, 4.46, 6.995], [9.057, 9.983, 13.162], [4.675, 0.869, 5.51], [4.265, 4.461, 6.679], [8.51, 5.838, 11.42], [3.661, 10.243, 6.114], [2.882, 5.887, 9.794], [8.454, 5.859, 7.401], [7.01, 8.425, 11.499], [5.608, 1.663, 7.846], [7.597, 3.497, 10.876], [6.298, 7.531, 7.098], [0.157, 6.277, 15.788], [6.691, 2.26, 23.461], [2.155, 10.97, 17.763], [5.253, 2.258, 21.935], [4.78, 1.767, 15.816], [10.509, 5.754, 21.931], [6.366, 11.007, 21.648], [9.136, 5.753, 23.399], [3.84, 7.514, 21.456], [10.503, 2.258, 21.932], [9.576, 4.421, 17.455], [5.251, 9.26, 21.941], [3.838, 11.012, 21.453], [7.839, 11.007, 23.033], [9.098, 3.998, 21.448], [3.882, 7.488, 19.326], [7.841, 7.506, 23.034], [7.842, 4.003, 23.031], [6.981, 3.56, 18.28], [2.562, 6.232, 18.54], [3.88, 9.264, 23.413], [0.728, 5.69, 17.848], [7.639, 5.876, 16.136], [9.092, 7.508, 21.449], [3.629, 10.921, 19.17], [8.907, 10.999, 19.414], [1.439, 9.259, 23.46], [10.135, 5.732, 19.758], [2.589, 7.508, 23.038], [8.728, 4.16, 19.364], [6.374, 4.007, 21.64], [10.203, 2.294, 19.711], [7.634, 5.872, 19.092], [3.325, 4.2, 19.358], [1.125, 4.006, 21.64], [6.697, 5.754, 23.461], [1.053, 2.164, 18.103], [2.811, 9.077, 13.728], [4.779, 5.701, 19.875], [2.59, 4.006, 23.034], [4.335, 4.01, 17.745], [5.418, 0.818, 14.339], [1.118, 7.508, 21.647], [5.044, 9.292, 19.658], [1.116, 11.009, 21.647], [8.813, 7.546, 19.312], [2.586, 11.009, 23.037], [9.132, 9.258, 23.404], [7.664, 9.314, 19.658], [6.332, 9.404, 18.019], [3.882, 2.259, 23.41], [3.847, 4.005, 21.452], [5.981, 5.096, 17.342], [6.366, 7.509, 21.65], [1.445, 5.756, 23.46], [10.503, 9.259, 21.933], [5.258, 5.756, 21.937], [10.47, 7.543, 18.07], [7.218, 0.851, 18.131], [10.249, 9.358, 19.801], [9.088, 11.009, 21.446], [1.403, 4.091, 18.808], [5.203, 2.026, 19.714], [6.692, 9.257, 23.464], [2.693, 2.189, 19.442], [1.314, 3.074, 16.395], [1.439, 2.262, 23.462], [7.799, 2.243, 20.082], [0.908, 9.369, 18.035], [3.812, 3.271, 14.794], [3.885, 5.757, 23.406], [9.132, 2.253, 23.406], [3.351, 8.643, 16.397], [4.838, 0.806, 12.704], [2.799, 1.008, 15.292], [7.979, 8.248, 17.576], [7.616, 7.654, 15.975], [2.511, 9.062, 19.3], [9.306, 1.055, 11.152], [5.263, 7.276, 17.823], [2.151, 2.694, 14.907], [1.312, 1.594, 10.516], [4.696, 7.642, 16.092], [10.154, 10.997, 17.82], [5.242, 4.42, 14.515], [9.377, 4.219, 14.335], [4.962, 5.969, 15.56], [0.34, 7.908, 13.48], [9.19, 5.056, 15.787], [2.751, 9.466, 12.02], [2.514, 9.714, 15.27], [6.073, 3.479, 15.924]]}, "run_times": ["melt and quench of 2 cells with the learned potential PET-MAD, 64 runs (164 atoms): 2,020 to 6,448 s each on 4 vCPUs (AMD EPYC, Intel Xeon).", "r²SCAN relaxation, 128 runs (164 atoms): 102 to 666 s each on 16 vCPUs (AMD EPYC, Intel Xeon).", "HSE06 single point, 4 runs (164 atoms): 408 to 1,128 s each on 16 vCPUs (AMD EPYC, Intel Xeon)."]}